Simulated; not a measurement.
{"formula": "Cu3AsS3", "space_group": "C2/c", "property": "refractive index and optical absorption", "method": {"name": "r²SCAN by independent particles, moved to HSE06's gap, without excitons, local fields, phonons or spin–orbit coupling", "program": "dft", "known_error": "In our tests on 54 crystals with direct gaps over 1.2 eV, it missed the refractive index measured below the gap by 3% on average, while Abbe numbers were about a quarter too high, and absorption near the edge was often only half the measured."}, "notes": ["Local fields, which are strong in a molecule or a molecular ion, would lower the index most along its bonds, and can halve the birefringence.", "The onsets share the error of HSE06's gap. In our tests on 80 compounds of Cu or Ag, HSE06 missed the measured gap by 0.35 eV on average, and was usually too narrow.", "Coordinates of k are in the reciprocal axes of the conventional cell.", "The remaining notes are on the crystal's structure and ground state.", "r²SCAN puts Cu's and Ag's filled d levels too high, so such a compound's gap is typically 0.6 to 1.1 eV too narrow, and can close."], "caution": "The crystal's structure or ground state is in some doubt; see the notes after the results.", "structure": {"cell": {"a": 11.454, "b": 6.067, "c": 15.044, "beta": 108.65}, "sites": [["Cu", "8f", 0.0656, 0.1027, 0.4391], ["Cu", "8f", 0.1114, 0.0098, 0.7031], ["Cu", "8f", 0.1354, 0.4986, 0.8889], ["As", "8f", 0.1673, 0.4677, 0.067], ["S", "8f", 0.0604, 0.3551, 0.1641], ["S", "8f", 0.1367, 0.1338, 0.8476], ["S", "8f", 0.1761, 0.1528, 0.5902]], "relaxed_in": "r²SCAN", "starting_structure": "a guess, made by putting other elements into another crystal's structure, and relaxing or resizing it with learned potentials"}, "values": {"refractive_index_at_long_wavelengths": 3.01, "electronic_permittivity": 9.07, "refractive_index_at_589_nm": 3.55, "refractive_index_at_589_nm_by_polarisation": {"at 50° from c": 3.45, "along b": 3.54, "at 32° from a": 3.65}, "birefringence_at_long_wavelengths": 0.148, "birefringence_at_589_nm": 0.201, "abbe_number": null, "onset_of_direct_absorption_at_1_per_μm_eV": 2.2, "onset_above_band_gap_eV": 0.4, "onset_of_direct_absorption_at_10_per_μm_eV": 2.48, "direct_absorption_at_589_nm_per_μm": 0, "efficiency_of_an_ideal_solar_cell_0.5_μm_thick_by_direct_absorption_percent": 14.9}, "ground_state": {"method": "r²SCAN", "program": "dft", "energy_above_hull_meV_per_atom": 57, "magnetic_order": "none"}, "notes_on_the_results": {"notes": ["Every transition is moved up by 0.76 eV, which makes the least direct gap 2.11 eV, as in HSE06. The band gap in HSE06 is 1.81 eV, and without phonons nothing is absorbed between the two.", "The transition across r²SCAN's least direct gap, at a point near k = (0.2, 0, −0.41), is weak: its Kane energy 2|p|²/m is 0.05 eV, as a mean over polarisations. The first transition at that point whose mean Kane energy is 1 eV or more lies 1.18 eV higher.", "Some polarisation reaches 1 per μm at 2.18 eV, and at 2.28 eV all of them do, a spread of 0.11 eV. The first polarisation lies along b and the last at 36° from a, 90° apart.", "Up to 9 eV, the mean ε₂, smoothed by 0.1 eV, has peaks of 12 at 3.8 eV and 8.5 at 7.3 eV.", "The mean index rises by 0.5091 from 656 to 486 nm, for an Abbe number of 5.0, which doesn't count, since the crystal absorbs at or near those wavelengths.", "Sunlight (AM1.5G) offers 19.4 mA/cm² above the band gap of 1.81 eV, of which a film 500 nm thick on a mirror, with no reflection at its front, absorbs 10.8 by direct transitions. With only the radiative loss of a perfect absorber with that gap, a film's efficiency would be 14.9%.", "The remaining notes are on the crystal's structure and ground state.", "Another structure of this formula, one from the Materials Project in space group I-43m, lies 6 meV per atom below the crystal."]}, "run_times": {"this_property": ["HSE06 single point with band energies (28 atoms, 50 k-points, bands at 8 k-points): 99 s on 32 vCPUs (Intel Xeon).", "r²SCAN single point with independent-particle optics (28 atoms, 36 k-points, 18-point k-mesh for the optics, 279 bands, k·p interpolation between the k-points): 3.1 min on 4 vCPUs (Intel Xeon).", "r²SCAN single point with independent-particle optics (28 atoms, 36 k-points, 1 k-point for the optics, 38 empty bands): 52 s on 16 vCPUs (Intel Xeon).", "Together these used 79 vCPU-minutes."]}}